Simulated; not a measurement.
{"formula": "NbO2", "space_group": "P2_1/c", "property": "refractive index and optical absorption", "method": {"name": "r²SCAN by independent particles, moved to HSE06's gap, without excitons, local fields, phonons or spin–orbit coupling", "program": "dft", "known_error": "In our tests on 54 crystals with direct gaps over 1.2 eV, it missed the refractive index measured below the gap by 3% on average, while Abbe numbers were about a quarter too high, and absorption near the edge was often only half the measured."}, "notes": ["The onsets share the error of HSE06's gap. In our tests on 150 semiconductors to which it gave 1 to 4 eV, HSE06 missed the measured gap by 0.3 eV on average, and was up to about 1 eV too narrow in ionic ones.", "Coordinates of k are in the reciprocal axes of the conventional cell."], "caution": "Some of these results are doubtful; see the notes after them.", "structure": {"cell": {"a": 5.663, "b": 5.284, "c": 9.724, "beta": 93.97}, "sites": [["Nb", "4e", 0.1252, 0.0908, 0.3745], ["Nb", "4e", 0.3751, 0.6614, 0.3697], ["O", "4e", 0.1078, 0.0347, 0.7721], ["O", "4e", 0.1537, 0.694, 0.0101], ["O", "4e", 0.3604, 0.1974, 0.9884], ["O", "4e", 0.4168, 0.5184, 0.7669]], "relaxed_in": "r²SCAN", "starting_structure": "a guess, made by putting other elements into another crystal's structure, and relaxing or resizing it with learned potentials"}, "values": {"refractive_index_at_long_wavelengths": 3.28, "electronic_permittivity": 10.8, "refractive_index_at_589_nm": 2.45, "refractive_index_at_589_nm_by_polarisation": {"at 30° from c": 2.04, "at 34° from a": 2.41, "along b": 3.08}, "birefringence_at_long_wavelengths": 0.834, "birefringence_at_589_nm": 1.034, "abbe_number": null, "onset_of_direct_absorption_at_1_per_μm_eV": 1.2, "onset_above_band_gap_eV": 0.19, "onset_of_direct_absorption_at_10_per_μm_eV": 1.29, "direct_absorption_at_589_nm_per_μm": 24, "efficiency_of_an_ideal_solar_cell_0.5_μm_thick_by_direct_absorption_percent": 26.6}, "measured": ["Measured on NbO2 (low-temperature phase (distorted rutile), I41/a): electronic permittivity 7.2 (in the basal plane, 298 K, IR reflectance oscillator fit).", "Measured on NbO2 (low-temperature tetragonal, I41/a): electronic permittivity 7.4 (along c, 298 K, IR reflectance oscillator fit)."], "ground_state": {"method": "r²SCAN", "program": "dft", "energy_above_hull_meV_per_atom": 38, "magnetic_order": "none"}, "notes_on_the_results": {"notes": ["Every transition is moved up by 0.68 eV, which makes the least direct gap 1.17 eV, as in HSE06. The band gap in HSE06 is 1.01 eV, and without phonons nothing is absorbed between the two.", "The transition across r²SCAN's least direct gap, at a point near k = (0.2, 0.03, −0.29), is forbidden or nearly so: its Kane energy 2|p|²/m is under 0.01 eV. No transition at that point up to 3.0 eV higher has a mean Kane energy of 1 eV.", "The polarisations' onsets lie close together: their spread, from where one reaches 1 per μm to where all do, is 0.07 eV.", "Up to 8 eV, the mean ε₂, smoothed, has peaks of 15 at 1.4 eV, 7.4 at 4.1 eV, 4.5 at 4.6 eV and 6.9 at 6.2 eV.", "Light of 589 nm lies above the direct gap, so the index there is the real part of a complex one, which we haven't tested and which can change fast with the wavelength. The mean index doesn't rise from 656 nm to 486, where it is 2.91 and 2.21, so it has no Abbe number.", "Sunlight (AM1.5G) offers 47.6 mA/cm² above the band gap of 1.01 eV, of which a film 500 nm thick on a mirror, with no reflection at its front, absorbs 40.3 by direct transitions. With only the radiative loss of a perfect absorber with that gap, a film's efficiency would be 26.6%. That is as uncertain as the absorption near the edge.", "The shift exceeds the gap that it corrects, so the strength of the absorption near the edge is uncertain.", "The remaining notes are on the crystal's structure and ground state.", "The crystal lies 38 meV per atom above another structure of this formula, one from the Materials Project in space group I4_1/a.", "In r²SCAN, a gap as narrow as this crystal's is often half the real one, or less."]}, "run_times": {"this_property": ["HSE06 single point with band energies (24 atoms, 75 k-points, bands at 12 k-points): 57 s on 16 vCPUs (AMD EPYC).", "r²SCAN single point with independent-particle optics, 2 runs (24 atoms, 120 k-points): 13 s (1 k-point for the optics, 68 empty bands) and 5.9 min (106 empty bands) on 16 vCPUs (AMD EPYC).", "Together these used 1.9 vCPU-hours."]}}